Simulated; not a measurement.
{"formula": "Ti6GaSn", "space_group": "Pm-3", "property": "magnetic ordering temperature, exchange couplings and magnons", "method": {"name": "r²SCAN linear response, with a classical Monte Carlo", "program": "The DFT code and UppASD 6.0.2"}, "notes": ["The spins are turned slightly, with all the electrons free to relax, and the energy is mapped on E = −Σ J e·e over pairs of unit vectors, so a positive J favours parallel spins.", "The model leaves out anisotropy, which can hold a collinear order against a small gain.", "The Curie–Weiss temperature is much rougher than an ordering temperature, and can have the wrong sign where couplings compete.", "A coupling's neighbours are the number of such pairs that an atom of its first site has, on average.", "The values leave out spin–orbit coupling.", "The remaining notes are on the crystal's structure and ground state.", "r²SCAN can give a metal moments that are too large, or that the real one lacks, and can choose the wrong order."], "caution": "Some of these results are doubtful; see the notes after them.", "values": {"curie_temperature_K": null, "mean_field_temperature_K": null, "curie_weiss_temperature_K": -6.9, "model_keeps_the_order": false, "magnon_bandwidth_meV": null, "mean_spins_with_what_they_induce_μB": {"Ti": 0.45}, "chief_couplings": [{"pair": "Ti–Ti", "distance_Å": 2.53, "neighbours": 1, "J_meV": 4.52}, {"pair": "Ti–Ti", "distance_Å": 2.66, "neighbours": 1, "J_meV": -6.85}, {"pair": "Ti–Ti", "distance_Å": 3.18, "neighbours": 8, "J_meV": -0.28}, {"pair": "Ti–Ti", "distance_Å": 4.82, "neighbours": 8, "J_meV": 1.55}, {"pair": "Ti–Ti", "distance_Å": 4.89, "neighbours": 8, "J_meV": 1.39}, {"pair": "Ti–Ti", "distance_Å": 5.19, "neighbours": 2, "J_meV": -6.52}, {"pair": "Ti–Ti", "distance_Å": 5.19, "neighbours": 4, "J_meV": 1.35}, {"pair": "Ti–Ti", "distance_Å": 5.77, "neighbours": 2, "J_meV": -2.35}, {"pair": "Ti–Ti", "distance_Å": 5.77, "neighbours": 2, "J_meV": 0.18}, {"pair": "Ti–Ti", "distance_Å": 7.85, "neighbours": 1, "J_meV": 3.19}]}, "structure": {"cell": {"a": 5.19}, "sites": [["Ti", "6f", 0.2439, 0, 0.5], ["Ga", "1a", 0, 0, 0], ["Sn", "1b", 0.5, 0.5, 0.5]], "relaxed_in": "r²SCAN", "starting_structure": "a calculated one from the Open Quantum Materials Database"}, "ground_state": {"method": "r²SCAN", "program": "dft", "energy_above_hull_meV_per_atom": 26, "magnetic_order": "ferromagnetic", "kind_of_order_is_decided_in_this_method": false}, "notes_on_the_results": {"notes": ["In this calculation it is a metal.", "All of one atom's couplings add up to: Ti −1.78 meV. The model fades them out between 12 and 24 Å, and each sum is of the faded ones, though the chief couplings are given whole. Couplings that aren't listed change these sums markedly.", "Cooled in UppASD, the model ends in a spiral or canted state, 20 meV per spin below this order. In that state the Ti–Ti pairs at 2.66 Å that are parallel in this order have a mean cosine of −0.76, and the Ti–Ti pairs at 5.19 Å that are parallel in this order have a mean cosine of −0.30.", "In a classical Monte Carlo (UppASD) the cooled state orders at 85 K, against 147 K in mean field. Since that state isn't the collinear order that was calculated, neither of its temperatures is given as a value. Couplings from small turns may not hold so far from the calculated order, so they suggest only that turning some spins would lower it. Moments this small change their size as they turn, which the model leaves out, so the temperatures may be wrong by a factor of two or more.", "The response is on a k-mesh of 686 points, with a smearing of 0.1 eV.", "A metal's distant couplings converge slowly. In our test on 142 metals of up to 16 atoms, by the force theorem, a k-mesh 1.5 times as fine, with the couplings faded out by 36 Å, changed the mean-field temperature by a median 1%. It changed those stiffnesses and magnon speeds that we would give as values by a median 3%, and one in ten by over 14%, and it reversed the order's stability against small turns in 9 of the metals.", "The remaining notes are on the crystal's structure and ground state.", "The magnetic order is undecided, since the lowest states are too close to rank with confidence."]}, "run_times": {"this_property": ["r²SCAN single point (8 atoms, 108 k-points, spin-polarised, light settings): 6 s on 4 vCPUs (AMD EPYC).", "r²SCAN single point with exchange couplings (8 atoms, 686 k-points, spin-polarised): 9.1 min on 16 vCPUs (Intel Xeon).", "UppASD, classical Heisenberg Monte Carlo temperature scan with the model's ground state (6 spins and 7,554 couplings per cell, supercells of some thousands of spins): 15 min on 4 vCPUs (AMD EPYC).", "Together these used 3.5 vCPU-hours."]}}